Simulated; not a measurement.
{"formula": "Sc2Ni3Si", "space_group": "P6_3/mmc", "property": "surface energy and work function", "of": {"face": "(0 0 0 1)", "terminations": ["half a plane of Sc, with Si at 0.45 Å beneath it as cut", "half a plane of Sc, with 3 Ni at 1.46 Å beneath it as cut"]}, "method": {"name": "r²SCAN on a slab", "program": "dft", "known_error": "In our r²SCAN tests, work functions were 0.2 eV too low on average and up to 0.7 (37 faces of 16 crystals), and five elements' mean surface energies within 21% of measurement; compounds' are untested."}, "notes": ["The slab has no spin, so any moment that Ni would take up at the face is left out.", "The surface stress is rough: in our test on one face of a metal, it went from 0.8 to 1.9 N/m with the mesh and the thickness.", "The cut leaves half of one plane on each side, and a face that ends in a whole plane can have very different values.", "The cut breaks 35.1 Sc–Ni (2.76 to 2.88 Å), 14.0 Ni–Si (2.40 Å), 9.4 Sc–Sc (2.92 to 3.01 Å) and 7.0 Sc–Si (2.90 Å) bonds per nm², for the two new faces together.", "The slab's two sides differ, so its energy and stress are their means, and any pair of numbers is in the order of the terminations.", "The slab is bare and stoichiometric. A learned potential (PET-OMat) chose its cut and starting positions, from which r²SCAN relaxed it, with its middle held. A reconstruction may have been missed, and no other thickness was tried."], "structure": {"cell": {"a": 4.967, "c": 7.649}, "sites": [["Sc", "4f", "1/3", "2/3", 0.0594], ["Ni", "6h", 0.8322, 0.6644, 0.25], ["Si", "2a", 0, 0, 0]], "relaxed_in": "r²SCAN", "starting_structure": "a calculated one from the Materials Cloud three-dimensional crystals database, as copied in the data set Massive Atomic Diversity", "slab": {"atoms": 48, "thickness_A": 15.3, "surface_cell": {"a": 4.97, "b": 8.6, "gamma": 90.0}}}, "values": {"mean_surface_energy_J_per_m2": 2.03, "work_function_eV": [3.79, 3.15], "mean_tensile_surface_stress_averaged_over_directions_N_per_m": 2.0, "outer_atoms_move_out_from_slab_middle_A": [{"Sc": -0.19}, {"Sc": -0.21}]}, "ground_state": {"method": "r²SCAN", "program": "dft", "energy_above_hull_meV_per_atom": 0, "magnetic_order": "none"}, "notes_on_the_results": {"notes": ["Another cut of this face gives 1.95 J/m², as the mean of its two sides."]}, "run_times": {"this_property": ["The learned potential PET-OMat, first guess at the structure, which DFT may not use (12 atoms): 9 s on 4 vCPUs (AMD EPYC).", "The learned potential PET-OMat, screening and relaxations of candidate slabs, 3 runs (at most 112 atoms): from 61 s (1 face) to 2.1 min (12 faces) on 16 vCPUs (AMD EPYC), summing to 4.2 min.", "r²SCAN relaxation in a fixed cell, 3 runs (cell with vacuum, 5 steps): from 13 s (24 atoms, 64 k-points) to 98 s (48 atoms, 40 k-points) on 16 vCPUs, summing to 3.0 min.", "r²SCAN relaxation in a fixed cell (36 atoms, 40 k-points, cell with vacuum, 4 steps): 2.8 min on 4 vCPUs (Intel Xeon).", "r²SCAN single point (48 atoms, 55 k-points, cell with vacuum): 4 s on one H100 GPU.", "r²SCAN single point, 2 runs (12 atoms): 29 s (1,089 k-points) and 4.2 min (1,265 k-points) on 4 vCPUs (Intel Xeon).", "r²SCAN single point, 5 runs: from 11 s (24 atoms, 121 k-points, cell with vacuum) to 2.0 min (48 atoms, 77 k-points, cell with vacuum) on 16 vCPUs, summing to 4.0 min.", "Together these used 3.5 vCPU-hours and 4 s of an H100.", "These runs were for 4 cuts of its faces together."]}}